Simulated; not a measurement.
{"formula": "RbNTeO3F4", "space_group": "P-1", "property": "surface energy and band edges", "of": {"face": "(0 0 1)", "termination": "F, with 2 O at 1.27 Å beneath it as cut"}, "method": {"name": "r²SCAN on a slab", "program": "dft"}, "notes": ["The cut isn't flat, but goes round some atoms.", "The cut breaks 12.3 Rb–F (2.96 to 3.13 Å) and 6.1 Rb–O (3.05 to 3.31 Å) bonds per nm², for the two new faces together.", "The slab is bare and stoichiometric. A learned potential (PET-OMat) chose its cut and starting positions, from which r²SCAN relaxed it.", "The values leave out spin–orbit coupling.", "The remaining notes are on the crystal's structure and ground state.", "The gap in r²SCAN is typically 20 to 30% too narrow, by our tests."], "caution": "Some of these results are doubtful; see the notes after them.", "values": {"surface_energy_J_per_m2": null, "ionisation_energy_eV": null, "electron_affinity_eV": null}, "structure": {"cell": {"a": 8.411, "b": 8.423, "c": 10.236, "alpha": 71.09, "beta": 87.84, "gamma": 66.84}, "sites": [["Rb", "2i", 0.109, 0.2842, 0.3611], ["Rb", "2i", 0.363, 0.7628, 0.7369], ["N", "2i", -0.0012, 0.8129, 0.9841], ["N", "2i", 0.4987, 0.1696, 0.6356], ["Te", "2i", 0.1843, 0.7474, 0.3316], ["Te", "2i", 0.3249, 0.2759, 0.956], ["O", "2i", 0.0111, 0.7219, 0.1092], ["O", "2i", 0.1047, 0.8747, 0.9328], ["O", "2i", 0.135, 0.1558, 0.0942], ["O", "2i", 0.384, 0.1275, 0.6071], ["O", "2i", 0.3459, 0.9081, 0.3936], ["O", "2i", 0.4732, 0.2872, 0.6923], ["F", "2i", -0.0099, 0.3479, 0.6226], ["F", "2i", 0.0037, 0.9519, 0.3788], ["F", "2i", 0.1711, 0.5345, 0.8505], ["F", "2i", 0.2452, 0.6513, 0.5253], ["F", "2i", 0.2798, 0.3728, 0.1028], ["F", "2i", 0.3278, 0.4876, 0.3496], ["F", "2i", 0.4972, 0.6328, 0.0731], ["F", "2i", 0.5008, 0.0709, 0.104]], "relaxed_in": "r²SCAN", "starting_structure": "a calculated one from the Materials Project", "slab": {"atoms": 80, "thickness_A": 19.3, "surface_cell": {"a": 8.41, "b": 8.42, "gamma": 66.8}}}, "ground_state": {"method": "r²SCAN", "program": "dft", "energy_above_hull_meV_per_atom": 0, "magnetic_order": "none"}, "notes_on_the_results": {"notes": ["More than 3.5 Å below the face, neighbouring atoms move 1.2 Å against each other as the slab relaxes, so it may no longer be a piece of this crystal. So its figures are unreliable, and none is given as a value."], "on_the_method": {"known_error": "None applies, since it gives no value."}}, "run_times": {"this_property": ["The learned potential PET-OMat, first guess at the structure, which DFT may not use (40 atoms): 24 s on 4 vCPUs (AMD EPYC).", "The learned potential PET-OMat, screening and relaxations of candidate slabs, 4 runs: from 3.5 min (at most 128 atoms, 1 face) to 23 min (at most 128 atoms, 13 faces) on 16 vCPUs (AMD EPYC), summing to 39 min.", "r²SCAN relaxation in a fixed cell, 6 runs (4 k-points, cell with vacuum): from 34 s (80 atoms, 8 steps) to 3.1 min (80 atoms, 19 steps) on 16 vCPUs, summing to 11 min.", "r²SCAN single point, 11 runs: from 14 s (40 atoms, 3×3×3 k-mesh) to 84 s (120 atoms, 6 k-points, cell with vacuum) on 16 vCPUs, summing to 7.2 min.", "r²SCAN single point with band energies, 4 runs: from 18 s (40 atoms, 12 k-points, bands at 1 k-point) to 2.8 min (120 atoms, 6 k-points, bands at 17 k-points, cell with vacuum) on 16 vCPUs (Intel Xeon), summing to 5.7 min.", "HSE06 single point with band energies (40 atoms, 12 k-points, bands at 4 k-points): 59 s on 32 vCPUs (Intel Xeon).", "HSE06 single point, 2 runs (80 atoms, 4 k-points, cell with vacuum): 3.8 to 4.3 min each on 16 vCPUs (Intel Xeon).", "Together these used 19 vCPU-hours.", "These runs were for 4 cuts of its faces together."]}}